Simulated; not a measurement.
{"formula": "VCuZnAl", "space_group": "P4mm", "property": "orbital make-up of the electronic states", "method": {"name": "r²SCAN, with Löwdin's projections of the states", "program": "our DFT code", "known_error": "In our tests on 61 crystals, our DFT code and VASP agreed within 0.05 eV on a centre and 1 point on a share nine times in ten, but another choice of orbitals often changes a share by 10 to 60% of itself, and typically moves a centre by 0.1 eV, or by 0.3 for an early metal's d and 0.7 for a metal's p."}, "notes": ["Our DFT code projects the states on free atoms' orbitals, made orthogonal by Löwdin's method, and our own script averages over energy, so counts and shares are approximate.", "A shell's centre is the mean energy of the middle 80% of its filled states, over all its element's atoms, and its marks are the means around their 10% and 90% points. Its count includes its share of the bonds, so a formally empty shell has one too.", "In our tests against measurement (in arXiv:1505.05245 and arXiv:2007.11150), r²SCAN put the d states of Zn and Cd 1.6 to 3.2 eV too high.", "Energies are from the Fermi level, and states are counted down to −12 eV, or −17 for V 3d, Zn 3d and Al 3p. A shell may have gaps between its marks, so its centre is a mean and needn't be a level. Weight in a distant band can pull a mark far out, and the centre too.", "Densities of states are of both spins, and are converged to about 5%, except beside narrow peaks and in dips. Those at the Fermi level are averaged over about 0.1 eV, so beside a steep edge they take in its tail.", "The rest of the states lies in shells that aren't named, such as most elements' outer s, or in no orbital, as between the atoms. Most metals' empty p shells aren't projected on, so their neighbours' counts and shares take in part of that weight."], "caution": "The crystal's structure or ground state is in some doubt; see the notes after the results.", "structure": {"cell": {"a": 2.707, "c": 7.321}, "sites": [["V", "1a", 0, 0, 0], ["Cu", "1a", 0, 0, 0.4996], ["Zn", "1b", 0.5, 0.5, 0.7338], ["Al", "1b", 0.5, 0.5, 0.2674]], "relaxed_in": "r²SCAN", "starting_structure": "a calculated one from the Alexandria database"}, "values": {"filled_shells": {"V 3d": {"electrons_per_atom": 4.1, "centre_eV": -1.81, "lower_mark_eV": -3.9, "upper_mark_eV": -0.6}, "Cu 3d": {"electrons_per_atom": 9.8, "centre_eV": -3.87, "lower_mark_eV": -5.1, "upper_mark_eV": -2.9}, "Zn 3d": {"electrons_per_atom": 10.0, "centre_eV": -7.68, "lower_mark_eV": -8.1, "upper_mark_eV": -7.1}, "Al 3p": {"electrons_per_atom": 2.6, "centre_eV": -4.17, "lower_mark_eV": -8.3, "upper_mark_eV": -1.2}}, "states_at_the_fermi_level_per_eV_per_atom": 0.28, "mean_states_per_eV_per_atom_in_ranges_from_the_fermi_level": {"−1.5 to 0 eV": 0.47, "−0.3 to 0 eV": 0.31, "0 to 0.3 eV": 0.32, "0 to 1.5 eV": 0.52}, "shares_at_the_fermi_level_percent": {"V 3d": 52, "Al 3p": 16, "Cu 3d": 4, "Zn 3d": 1, "the rest": 28}, "states_at_the_fermi_level_per_eV_per_atom_of_its_element": {"V 3d": 0.59, "Cu 3d": 0.043, "Zn 3d": 0.007, "Al 3p": 0.19}}, "ground_state": {"method": "r²SCAN", "program": "our DFT code", "energy_above_hull_meV_per_atom": 34, "magnetic_order": "antiferromagnetic"}, "notes_on_the_results": {"notes": ["Within 1.5 eV of the Fermi level the density of states, per eV and atom and averaged over about 0.1 eV, is highest (0.93) at the upper end of that range. Within 1.5 eV of the Fermi level it is lowest (0.28) at −0.30 eV.", "The remaining notes are on the crystal's structure and ground state.", "Only some starts reach its moments, and DFT often gives such a metal moments that the real one lacks, so this one's may not be real."]}, "run_times": {"this_property": ["Our DFT code, r²SCAN single point with density of states (8 atoms, 405 k-points, 2,601-point k-mesh for the density of states, spin-polarised): 29 s on 16 vCPUs (AMD EPYC)."]}}